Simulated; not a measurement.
{"formula": "Fe2(SeO3)3", "space_group": "P6_3/m", "property": "Bader charges", "method": {"name": "r²SCAN+U (U = 2.5 eV on Fe), with Bader's analysis of the density", "program": "our DFT code", "known_error": "In our tests on over 100 crystals, our DFT code's and VASP's mean charges of an element differed by 0.01 e in the median, and by about 0.3 e at most, in perchlorates, where our DFT code's match a calculation with all the electrons."}, "notes": ["A Bader charge is not an oxidation state: in a salt it's usually smaller, and in an alloy it also counts how the atoms share the space.", "Our own script averages the atoms' charges, and gives any maximum of the density on a bond between two like atoms of a non-metal or metalloid to those atoms.", "The remaining notes are on the crystal's structure and ground state.", "In our tests on oxides, the gap in r²SCAN with a U missed measured ones by 0.5 eV on average, and was about as often too wide as too narrow.", "r²SCAN+U can choose the wrong magnetic order, or give one to a crystal that really has none."], "structure": {"cell": {"a": 7.942, "c": 7.371}, "sites": [["Fe", "4f", "1/3", "2/3", 0.0467], ["Se", "6h", 0.3056, 0.0331, 0.25], ["O", "6h", 0.1203, 0.5221, 0.25], ["O", "12i", 0.1781, 0.7599, 0.5706]], "relaxed_in": "r²SCAN+U (U = 2.5 eV on Fe)", "starting_structure": "a measured one from the Crystallography Open Database"}, "values": {"mean_charges_e": {"Fe": 2.0, "Se": 2.13, "O": -1.15}, "mean_basin_volumes_Å3": {"Fe": 7.8, "Se": 17.1, "O": 14.6}}, "ground_state": {"method": "r²SCAN+U", "program": "our DFT code", "energy_above_hull_meV_per_atom": 0, "magnetic_order": "antiferromagnetic"}, "run_times": {"this_property": ["Our DFT code, r²SCAN+U single point with Bader charges (28 atoms, 5×5×5 k-mesh, spin-polarised): 47 s on 16 vCPUs (AMD EPYC)."]}}